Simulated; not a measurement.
{"formula": "Ge4SeS3", "space_group": "P-1", "property": "a dopant's or impurity's charge states, levels and formation energy", "of": {"defect": "interstitial Na"}, "series": ["Guests between the atoms in Ge4SeS3 (P-1)", "Na between the atoms in different crystals"], "results": {"r²SCAN+rVV10": {"method": {"name": "r²SCAN+rVV10 supercell at one k-point, searched from several starting structures in PBEsol, corrected for its size, and set against HSE06's band edges, with the energies of the states that are stable or nearly so from a larger supercell of 144 atoms at four k-points", "program": "VASP 6.6.1 for the supercells and the alignment of the band edges, and our DFT code for the host's permittivities, gap in HSE06 and competing phases, with our own scripts for the search, the relaxations and the size correction", "known_error": "As it's run here, against 10 measured levels of interstitials (all in Si or Ge), this method was 0.08 eV off on average, or 7% of the gap (18% at worst), where guessing mid-gap is 27% off. Any that it didn't find in the gap (2) count as at its edge. That passed our mark. The tests of the method as it's run here weren't blind: the calculation, and our rules for which values count, were refined after results on those cases had been seen, though nothing was fitted to them. Formation energies were checked only for 8 interstitial 3d metals in Si, and were 0.43 eV (16%) from measured ones on average, and mostly too low.", "formation_energies": "They are VASP's, all raised by 0.02 eV, which is our DFT code's difference from it on single points at a charge of +1, each with its own elements. That is because VASP's PAW files here are lighter."}, "values": {"host_band_gap_in_HSE06_eV": 1.62, "stable_charges": [1], "further_charges_may_be_stable": true, "transition_levels": [], "formation_energy_with_fermi_level_at_valence_band_top_eV": {"+1": 1.36}, "formation_energy_with_fermi_level_in_mid_gap_eV": 2.17, "growth_for_these_energies": {"favours_the_defect": "most", "chemical_potentials_from_elements_at_0_K_eV": {"Na": -2.17}, "in_equilibrium_with": ["the phases into which the crystal would decompose, in its place", "elemental Ge", "solid GeS₂ from the Materials Project", "solid Na₂Ge₂S₅ (structure by analogy)"]}}, "bader_charges": {"method": "Bader's partition of r²SCAN+rVV10's density in our DFT code, on VASP's structures and spins, in units of e. They are usually much smaller than formal charges.", "by_the_cell's_charge": {"+1": {"guest": 0.81, "nearest_neighbours": [{"element": "Ge", "count": 4, "mean_charge": 0.75, "in_the_perfect_crystal": 0.8}, {"element": "Se", "count": 1, "mean_charge": -0.75, "in_the_perfect_crystal": -0.68}, {"element": "S", "count": 2, "mean_charge": -0.93, "in_the_perfect_crystal": -0.86}]}, "−1": {"guest": 0.84, "nearest_neighbours": [{"element": "Ge", "count": 2, "mean_charge": 0.55, "in_the_perfect_crystal": 0.8}, {"element": "Se", "count": 2, "mean_charge": -0.77, "in_the_perfect_crystal": -0.68}, {"element": "S", "count": 2, "mean_charge": -0.94, "in_the_perfect_crystal": -0.86}]}}}, "second_code": {"method": "Our DFT code repeated the stable states in r²SCAN+rVV10 as single points on VASP's structures and spins, with its own PAW files and its own energies of the elements. It then searched each for a lower electronic state, with the spin free and the atoms held. The structures, the band edges, any change in a larger supercell and any hydrogen-like estimate are taken from the first calculation, so those aren't checked.", "formation_energy_from_the_elements_in_mid_gap": {"VASP_eV": -0.03, "dft_eV": -0.01}, "search_by_charge": {"+1": "It found no state more than 0.05 eV lower.", "−1": "It found no state more than 0.05 eV lower."}}}, "HSE06": {"method": {"name": "HSE06 supercell at one k-point, with the atoms relaxed from where r²SCAN+rVV10 left them after a search in PBEsol, and corrected for its size, with r²SCAN+rVV10's changes of energy in a larger supercell of 144 atoms at four k-points", "program": "Our DFT code, after the semilocal runs in VASP 6.6.1, with our own scripts for the search, the relaxations and the size correction", "known_error": "As it's run here, against 9 measured levels of interstitials (all in Si or Ge), this method was 0.13 eV off on average, or 12% of the gap (28% at worst), where guessing mid-gap is 26% off. Any that it didn't find in the gap (2) count as at its edge. That missed our pass mark, since it lacked over a fifth of the levels. It gave no value for 1 more. The tests of the method as it's run here weren't blind: the calculation, and our rules for which values count, were refined after results on those cases had been seen, though nothing was fitted to them."}, "values": {"host_band_gap_eV": 1.64, "stable_charges": [1], "further_charges_may_be_stable": true, "transition_levels": []}}, "DD-RSH-CAM": {"method": {"name": "DD-RSH-CAM supercell at one k-point, with the atoms relaxed from where r²SCAN+rVV10 left them after a search in PBEsol, and corrected for its size, with r²SCAN+rVV10's changes of energy in a larger supercell of 144 atoms at four k-points", "program": "Our DFT code, after the semilocal runs in VASP 6.6.1, with our own scripts for the search, the relaxations and the size correction", "known_error": "As it's run here, against 9 measured levels of interstitials (all in Si or Ge), this method was 0.23 eV off on average, or 20% of the gap (54% at worst), and mostly too high, where guessing mid-gap is 26% off. Any that it didn't find in the gap (2) count as at its edge. That missed our pass mark, since it lacked over a fifth of the levels. It gave no value for 1 more. The tests of the method as it's run here weren't blind: the calculation, and our rules for which values count, were refined after results on those cases had been seen, though nothing was fitted to them."}, "values": {"host_band_gap_eV": 1.57, "stable_charges": [1], "further_charges_may_be_stable": true, "transition_levels": []}}}, "formation_energy_from_the_elements_in_mid_gap": {"about": "The guest comes from its element at 0 K, and any atom that it replaces returns to its own, so no compound limits their chemical potentials. The Fermi level is in the middle of HSE06's gap, and each method has its own lowest charge there. The elements have r²SCAN's structures and magnetic orders in each method, but for weak moments and moves worth under 0.05 eV, and any change that r²SCAN found in a larger supercell is added in each. Unless it's noted otherwise, the r²SCAN and rev-vdW-DF2 values are VASP's, shifted by our DFT code's difference from it on single points in r²SCAN. The HSE06 value comes from the same code and supercells as its levels, with no dispersion forces. The rev-vdW-DF2 value comes from single points in VASP on r²SCAN's structures and spins, at each charge within 0.5 eV of the lowest in r²SCAN. HSE06's and rev-vdW-DF2's formation energies haven't been checked against measurements.", "r²SCAN+rVV10": {"program": "VASP, shifted towards our DFT code", "charge": 1, "energy_eV": -0.01}, "HSE06": {"program": "our DFT code", "charge": 1, "energy_eV": 0.15, "by_charge_with_fermi_level_at_valence_band_top_eV": {"+1": -0.67}}, "rev-vdW-DF2": {"program": "VASP, shifted towards our DFT code", "charge": 1, "energy_eV": 0.29}, "agreement": {"on_the_sign": "too near zero to tell", "spread_eV": 0.3, "spread_as_percent_of_the_mean_size": 200}}, "explaining_quantities": {"about": "These are for the first supercell, and the charges that came out stable, except those whose energy is only an estimate. Each functional relaxes from the last one's structure, and stops once it's predicted to gain under 8 meV more (16 in r²SCAN, after its first step), so distances may be a few hundredths of an Å off its own minimum, or still the last one's. One k-point can split bonds that should be equal, by as much as 6% for a soft centre in a narrow gap, and so a splitting of that size doesn't show a real distortion. A guest's move off its site may be false too. Orbitals are Kohn–Sham ones at the supercell's one k-point, which misses the band edges, and count from that functional's own valence-band top with no correction for the cell's charge, so they aren't transition levels. The nearest atoms needn't all be bonded.", "host_band_edges_on_r²SCAN+rVV10's_structure_with_the_mean_potentials_aligned": {"r²SCAN+rVV10": {"valence_band_top_eV": 0.0, "conduction_band_bottom_eV": 1.24}, "HSE06": {"valence_band_top_eV": -0.19, "conduction_band_bottom_eV": 1.43}}, "host_static_permittivity_in_r²SCAN_principal_values": [16.8, 17.2, 20.9], "r²SCAN+rVV10": {"moments_and_shares": "within VASP's atomic spheres", "by_charge": {"+1": {"nearest_atoms_Å": {"S": [2.5, 2.52], "Se": [2.69], "Ge": [2.71, 2.8, 2.96, 3.03]}, "largest_move_of_a_host_atom_Å": 0.54, "the_cell's_moment_μB": 0, "highest_filled_orbital": {"eV": -0.2, "percent_on_the_guest": 0}, "lowest_empty_orbital": {"eV": 1.32, "percent_on_the_guest": 0}}, "-1": {"is_settled": false, "nearest_atoms_Å": {"S": [2.81], "Se": [2.8, 3.14], "Ge": [2.84, 3.09]}, "largest_move_of_a_host_atom_Å": 2.48, "the_cell's_moment_μB": 0, "highest_filled_orbital": {"eV": 0.4, "percent_on_the_guest": 1}, "lowest_empty_orbital": {"eV": 1.29, "percent_on_the_guest": 1}}}}, "HSE06": {"moments_and_shares": "Hirshfeld's and Voronoi's, in our DFT code", "by_charge": {"+1": {"nearest_atoms_Å": {"S": [2.5, 2.52], "Se": [2.7], "Ge": [2.74, 2.82, 2.96, 3.05]}, "largest_move_of_a_host_atom_Å": 0.52, "the_cell's_moment_μB": 0, "highest_filled_orbital": {"eV": -0.2, "percent_on_the_guest": 0}, "lowest_empty_orbital": {"eV": 1.73, "percent_on_the_guest": 0}}, "-1": {"is_settled": false, "nearest_atoms_Å": {"S": [2.82], "Se": [2.81, 3.15], "Ge": [2.86, 3.11]}, "largest_move_of_a_host_atom_Å": 2.48, "the_cell's_moment_μB": 0, "highest_filled_orbital": {"eV": 0.45, "percent_on_the_guest": 2}, "lowest_empty_orbital": {"eV": 1.7, "percent_on_the_guest": 1}}}}, "DD-RSH-CAM": {"moments_and_shares": "Hirshfeld's and Voronoi's, in our DFT code", "by_charge": {"+1": {"nearest_atoms_Å": {"S": [2.5, 2.52], "Se": [2.7], "Ge": [2.75, 2.83, 2.96, 3.05]}, "largest_move_of_a_host_atom_Å": 0.52, "the_cell's_moment_μB": 0, "highest_filled_orbital": {"eV": -0.19, "percent_on_the_guest": 1}, "lowest_empty_orbital": {"eV": 1.69, "percent_on_the_guest": 0}}, "-1": {"is_settled": false, "nearest_atoms_Å": {"S": [2.82], "Se": [2.81, 3.15], "Ge": [2.86, 3.11]}, "largest_move_of_a_host_atom_Å": 2.47, "the_cell's_moment_μB": 0, "highest_filled_orbital": {"eV": 0.42, "percent_on_the_guest": 2}, "lowest_empty_orbital": {"eV": 1.67, "percent_on_the_guest": 1}}}}}, "structure": {"host": {"relaxed_in": "r²SCAN+rVV10", "relaxed_by": "our DFT code", "cell": {"a": 5.773, "b": 5.773, "c": 11.269, "alpha": 101.96, "beta": 101.63, "gamma": 101.46}, "sites": [["Ge", "2i", 0.1141, 0.2519, 0.1172], ["Ge", "2i", 0.2436, 0.6238, 0.6297], ["Ge", "2i", 0.2426, 0.8629, 0.371], ["Ge", "2i", 0.3783, 0.2491, 0.8775], ["Se", "2i", 0.299, 0.2985, 0.3499], ["S", "2i", 0.1939, 0.2135, 0.657], ["S", "2i", 0.2077, 0.6946, 0.1495], ["S", "2i", 0.2966, 0.8087, 0.8512]], "starting_structure": "an ordered model of a disordered alloy, made by putting other elements into a structure from the Materials Project or the Crystallography Open Database and relaxing it with the learned potential PET-OMat"}, "defect_in_r²SCAN+rVV10": {"supercell_vectors_Å": [[2.353, -11.303, 0.0], [-11.546, -0.059, -0.001], [-3.515, 2.827, -10.665]], "the_16_nearest_atoms_from_the_guest_by_charge_Å": {"+1": [["S", 0.46, -0.02, 2.46], ["S", -0.23, -1.82, -1.73], ["Se", 1.91, 1.16, -1.5], ["Ge", -1.67, 1.79, -1.17], ["Ge", -1.92, -0.41, 2.0], ["Ge", 2.19, -1.43, -1.39], ["Ge", 0.37, 2.33, 1.9], ["S", -1.09, 1.2, -3.5], ["Se", -1.64, -2.93, 1.93], ["Ge", 1.65, -3.33, 1.64], ["Ge", -3.75, -1.25, -1.13], ["Ge", -1.0, -1.21, -4.01], ["Ge", -0.2, -4.13, -1.2], ["Ge", 3.96, -0.47, 1.67], ["Se", -2.85, 2.67, 1.85], ["Se", 2.91, 2.63, 1.92]], "-1, not settled": [["S", 2.62, -0.25, -0.67], ["Se", -0.83, 2.65, -0.42], ["S", -0.25, -0.31, -2.78], ["Ge", -2.33, -1.44, 0.75], ["Ge", 1.46, 0.83, 2.6], ["Se", 0.33, -3.08, -0.48], ["Ge", 1.66, 3.06, -0.27], ["S", -1.93, 1.16, 2.87], ["Ge", 2.14, 0.13, -2.98], ["Se", 1.66, -1.7, 2.81], ["Ge", -0.74, -2.32, 2.77], ["S", -3.75, 0.07, -0.49], ["Ge", 2.82, -2.6, -0.29], ["Ge", -0.13, -2.72, -2.95], ["S", 2.1, 2.58, -2.63], ["Ge", -1.23, 2.89, -2.87]]}}}, "notes": {"on all the methods": ["Charges from +1 to −1 were calculated, in a supercell of 64 atoms whose images lie 11.5 Å apart. There, at one mean-value k-point, away from Γ, VASP relaxed 100 defect structures with PBEsol, and then, with r²SCAN+rVV10, the best at each charge that the defect held. A relaxation stops, often at its first step in the second functional, once it is predicted to gain under 4 meV more in the first or 8 meV in the second (16 after its first step), and that gain is counted. One that runs out of steps may have up to 50 meV left. The size correction (after Kumagai and Oba) uses a static permittivity of 17 to 21 by axis. Of the structures in PBEsol, 48 began from random places, at charges of +1 and −1, and 18 of these came to no usable end. An earlier best structure at each such charge was also relaxed further in PBEsol, towards a tolerance of 0.2 meV. Where PBEsol left other forms near the best there, the lowest few were relaxed in r²SCAN+rVV10 too. Last, four in PBEsol began from the best structure of a nearby charge. That stage, with its finds carried to nearby charges, lowered the first supercell's own state by 0.11 eV at +1. Since the first supercell's size can decide between close structures, one more of them, at a charge of −1, was relaxed in r²SCAN+rVV10 in a larger one too. So were two that came of relaxing a winner's structure at a nearby charge in the first supercell, at charges of +1 and 0. For the charge 0 such a structure lies 0.24 eV (15% of HSE06's gap) below the earlier choice there, and 0.36 eV below it in the first supercell. It began from a structure that had won at −1, and takes the earlier one's place in both cells. For the charge −1 such a structure lies 0.12 eV (7% of HSE06's gap) below the earlier choice there, and about level with it in the first supercell. It takes that one's place in both cells. A structure that was replaced didn't go on to the hybrids, in which it could be the lower.", "At a charge of −1 the defect has more electrons than its kind usually holds. The extra electrons may be trapped on the host's atoms beside it, and no run shows whether they would be lower if trapped far away.", "Only its likeliest places and some random ones were calculated, so a lower one may have been missed.", "A guest that takes a host atom's site, and leaves that atom between the others, can count as this defect too, but the search often misses such forms. The values aren't compared with those of the two as separate defects, which may cost less.", "At a charge of −1 it has in effect taken one Ge's site in the first supercell, so the atom without a site is the host's.", "Only the nearest neighbours are listed, so longer bonds may be left out.", "Every value leaves out spin–orbit coupling, which in r²SCAN+rVV10 hardly changes the host's gap.", "The host was relaxed with its symmetry kept. On a coarser k-mesh that both codes took, VASP's gap with the supercell's PAW files differs from our DFT code's in HSE06 by +0.005 eV (+0.3%), and in DD-RSH-CAM by +0.045 eV (+2.9%). The conduction-band bottom is set by our DFT code's gap, so depths below it from VASP's cells would change by as much against VASP's own.", "DD-RSH-CAM's share of exact exchange comes from the electronic permittivity in r²SCAN, and wasn't made self-consistent. Fitted to the screening in the random-phase approximation on r²SCAN's bands, its inverse range is 1.26 Å⁻¹.", "The search can still miss a lower structure. In 91 settled defects of a random sample, twelve further random starting structures at each charge that they held lowered the least energy at some Fermi level by over 0.1 eV in 11, in r²SCAN's first supercell. The median of those falls was 0.4 eV (17% of the gap), and the largest 1.9 eV. Counting unstable charges too, 27 of 424 states fell by over 0.1 eV. This record's search had one more round than was tested there, and how often that still misses a structure wasn't measured.", "At a charge of +1, the search's last stage replaced its earlier state, for a gain of under 0.5 eV. That earlier state could still be the lower in a larger supercell or a hybrid.", "To scale any error here, 0.1 eV is 6.2% of this crystal's gap in HSE06. The tests and other runs of ours that the methods' notes cite mostly used earlier builds of the programs."], "on r²SCAN+rVV10": ["Aligned by the mean electrostatic potential, HSE06's valence-band top lies 0.19 eV below r²SCAN+rVV10's, and its conduction-band bottom 0.19 eV above r²SCAN+rVV10's, whose gap is 1.24 eV with the supercell's settings. Unless it is said below, a deep level stays put while those edges move, so its depth changes by that edge's shift.", "With r²SCAN+rVV10, VASP also relaxed the states that are stable or nearly so in a larger supercell, of 144 atoms whose images lie 15.3 Å apart, and corrected them likewise. That changed their energies by −0.11 eV at +1, +0.09 eV at 0 and +0.02 eV at −1. In that cell they and the perfect crystal were last relaxed with four k-points in place of one, which by itself changed their energies by up to 0.02 eV. The results include those changes, while the structures and the relaxation that follows a capture are the first cell's. Any other charge takes the change of the nearest one that was repeated, or of that one's earlier structure where the larger cell chose another. Counting from the valence-band top, and with the structures that the larger cell chose, the first cell alone gave (+1/−1) at 1.05 eV. Not all of that is settled. A still larger cell might move the formation energy by up to as much again, either way.", "At a charge of +1, it has 2 S at 2.51 Å, 1 Se at 2.69 Å and 4 Ge at 2.71 to 3.03 Å.", "These energies put the crystal 27 meV per atom above its competing phases of other formulas, which is within the functional's error, so it is taken as level with them, which narrows the chemical potentials' range or fixes them. From its element at 0 K, whatever else that would form, it costs 2.17 eV less.", "The following capture's numbers are only for information, and aren't settled, since the energy of one of its two charges isn't. At a charge of 0 the defect can capture an electron from the conduction-band bottom, which frees 0.85 eV. The atoms then move, by 3.7 amu^½ Å in mass-weighted distance, and give 0.23 eV to phonons, so the emission peaks at 0.62 eV. Of that relaxation, 0.05 eV is the correction for the cell's size, mostly for the ions' polarisation beyond it. The motion and its forces are only those within the cell. By the forces that set off that motion, the phonons' mean energy is 20 meV, and so the Huang–Rhys factor is 11. That makes the band 0.16 eV wide at half its height in the cold, and 0.26 eV at 300 K. The two states' parabolas cross 0.43 eV up, which is the classical barrier to capture without light. Any error in HSE06's gap passes into these energies. This capture is at the level (0/−1), 0.76 eV above the valence-band top and 0.85 eV below the conduction-band bottom. That isn't among the levels above, since the state at a charge of 0 misses being stable by 0.35 eV where it comes nearest. In that state, with one unpaired electron and 44% of the atoms' spin on two Ge, it has 2 S at 2.77 Å, 2 Se at 2.80 to 3.10 Å and 2 Ge at 2.90 to 3.13 Å, and one Ge atom has moved 2.5 Å away from it.", "A charge more negative than 0 would be unusual for this defect, and isn't counted. Whether a charge more negative than +1 is stable isn't known, since that turns on an energy that this method can't give.", "These numbers aren't settled, and are only for information. With the Fermi level at the valence-band top, the formation energy came out at 2.83 eV at a charge of 0 and 3.59 eV at −1. Counted from the valence-band top, the runs put the level (+1/−1) at 1.12 eV.", "The chemical potentials rest on energies at 0 K in r²SCAN+rVV10, by our DFT code, of the elements, the host and any competing phases, each relaxed within its symmetry and searched for lower magnetic states in small cells. Those phases were picked from lists of known and predicted crystals by earlier calculations and learned potentials' estimates, so one may have been missed. Unmeasured cells that seem to be only the host with a little of the guest weren't counted."], "on HSE06": ["Our DFT code then relaxed the perfect cell and three of the defect's structures in HSE06, on the same lattice but without dispersion forces. The perfect cell's atoms moved by up to 0.02 Å, which gained 0.02 eV, and the defect's structures were given the same moves beforehand. The valence-band top and the gap of 1.64 eV are HSE06's by our DFT code for the crystal's own cell, whose atoms were relaxed likewise, but on a k-mesh and with its symmetry kept. That widened the gap by 0.02 eV.", "The study in r²SCAN has these doubts. A charge more negative than 0 would be unusual for this defect, and isn't counted. Whether a charge more negative than +1 is stable isn't known, since that turns on an energy that this method can't give. The hybrid started only from its structures, so a level beside a charge of −1 isn't settled here either.", "At each structure's end our DFT code searched for a lower electronic state, with the net spin free. The atoms were held in that search, so it can miss a state that is lower only once they have moved. For the states that count it found none more than 0.03 eV lower.", "With r²SCAN+rVV10, VASP also relaxed the states that are stable or nearly so in a larger supercell, of 144 atoms whose images lie 15.3 Å apart, and corrected them likewise. That changed their energies by −0.11 eV at +1, +0.09 eV at 0 and +0.02 eV at −1. In that cell they and the perfect crystal were last relaxed with four k-points in place of one, which by itself changed their energies by up to 0.02 eV. HSE06 wasn't run in that cell, and its energies at those charges are given the same changes. Any other charge takes the change of the nearest one that was repeated, or of that one's earlier structure where the larger cell chose another.", "As the Fermi level rises through the gap, the defect's charge seems to go from +1 to −1. (+1/−1) isn't settled, and came out 1.17 eV above the valence-band top and 0.46 eV below the conduction-band bottom. It takes more than one electron at once (negative U), and there the charge 0 lies 0.38 eV higher.", "Counting from the valence-band top, the study from r²SCAN+rVV10's energies, in HSE06's gap of 1.62 eV on r²SCAN's structure, has (+1/−1) at 1.12 eV. Not all of that study's levels are settled.", "At a charge of +1, it has 2 S at 2.51 Å, 1 Se at 2.70 Å and 4 Ge at 2.74 to 3.05 Å.", "The defect's own relaxation in HSE06 gained 0.02 eV at +1, 0.03 eV at 0 and 0.02 eV at −1.", "The following capture's numbers are only for information, and aren't settled, since one of its two states isn't counted as stable. At a charge of 0 the defect can capture an electron from the conduction-band bottom, which frees 0.85 eV. The atoms then move, by 3.8 amu^½ Å in mass-weighted distance, and give 0.23 eV to phonons, so the emission peaks at 0.62 eV. Of that relaxation, 0.05 eV is the correction for the cell's size, mostly for the ions' polarisation beyond it. The motion and its forces are only those within the cell. By the forces that set off that motion, the phonons' mean energy is 20 meV, and so the Huang–Rhys factor is 11. That makes the band 0.16 eV wide at half its height in the cold, and 0.26 eV at 300 K. The two states' parabolas cross 0.41 eV up, which is the classical barrier to capture without light. Any error in HSE06's gap passes into these energies. This capture is at the level (0/−1), 0.79 eV above the valence-band top and 0.85 eV below the conduction-band bottom. That isn't among the levels above, since the state at a charge of 0 misses being stable by 0.38 eV where it comes nearest. In that state, with one unpaired electron and 41% of the atoms' spin on two Ge, it has 2 S at 2.74 to 2.80 Å, 2 Se at 2.81 to 3.11 Å and 2 Ge at 2.90 to 3.15 Å, and one Ge atom has moved 2.5 Å away from it."], "on DD-RSH-CAM": ["Our DFT code then relaxed the perfect cell and three of the defect's structures in DD-RSH-CAM, on the same lattice but without dispersion forces. The perfect cell's atoms moved by up to 0.01 Å, which gained 0.01 eV, and the defect's structures were given the same moves beforehand. The valence-band top and the gap of 1.57 eV are DD-RSH-CAM's by our DFT code for the crystal's own cell, whose atoms were relaxed likewise, but on a k-mesh and with its symmetry kept. That widened the gap by 0.01 eV. DD-RSH-CAM's share of exact exchange falls from 100% at short range to 9% at long range, which is the inverse of the crystal's electronic permittivity, and is half way between at 0.4 Å.", "The study in r²SCAN has these doubts. A charge more negative than 0 would be unusual for this defect, and isn't counted. Whether a charge more negative than +1 is stable isn't known, since that turns on an energy that this method can't give. The hybrid started only from its structures, so a level beside a charge of −1 isn't settled here either.", "At each structure's end our DFT code searched for a lower electronic state, with the net spin free. The atoms were held in that search, so it can miss a state that is lower only once they have moved. For the states that count it found none more than 0.03 eV lower.", "With r²SCAN+rVV10, VASP also relaxed the states that are stable or nearly so in a larger supercell, of 144 atoms whose images lie 15.3 Å apart, and corrected them likewise. That changed their energies by −0.11 eV at +1, +0.09 eV at 0 and +0.02 eV at −1. In that cell they and the perfect crystal were last relaxed with four k-points in place of one, which by itself changed their energies by up to 0.02 eV. DD-RSH-CAM wasn't run in that cell, and its energies at those charges are given the same changes. Any other charge takes the change of the nearest one that was repeated, or of that one's earlier structure where the larger cell chose another.", "As the Fermi level rises through the gap, the defect's charge seems to go from +1 to −1. (+1/−1) isn't settled, and came out 1.13 eV above the valence-band top and 0.44 eV below the conduction-band bottom. It takes more than one electron at once (negative U), and there the charge 0 lies 0.36 eV higher.", "Counting from the valence-band top, the study from r²SCAN+rVV10's energies, in HSE06's gap of 1.6 eV, has (+1/−1) at 1.12 eV. That puts (+1/−1) 0.50 eV below HSE06's conduction-band bottom. Not all of that study's levels are settled.", "At a charge of +1, it has 2 S at 2.51 Å, 1 Se at 2.70 Å and 3 Ge at 2.75 to 2.96 Å.", "The defect's own relaxation in DD-RSH-CAM gained 0.03 eV at +1, 0.04 eV at 0 and 0.02 eV at −1.", "The following capture's numbers are only for information, and aren't settled, since one of its two states isn't counted as stable. At a charge of 0 the defect can capture an electron from the conduction-band bottom, which frees 0.80 eV. The atoms then move, by 3.6 amu^½ Å in mass-weighted distance, and give 0.22 eV to phonons, so the emission peaks at 0.59 eV. Of that relaxation, 0.05 eV is the correction for the cell's size, mostly for the ions' polarisation beyond it. The motion and its forces are only those within the cell. By the forces that set off that motion, the phonons' mean energy is 20 meV, and so the Huang–Rhys factor is 11. That makes the band 0.16 eV wide at half its height in the cold, and 0.25 eV at 300 K. The two states' parabolas cross 0.40 eV up, which is the classical barrier to capture without light. Any error in DD-RSH-CAM's gap passes into these energies. This capture is at the level (0/−1), 0.77 eV above the valence-band top and 0.80 eV below the conduction-band bottom. That isn't among the levels above, since the state at a charge of 0 misses being stable by 0.36 eV where it comes nearest. In that state, with one unpaired electron and 39% of the atoms' spin on two Ge, it has 2 S at 2.73 to 2.80 Å, 2 Se at 2.81 to 3.11 Å and 2 Ge at 2.90 to 3.15 Å, and one Ge atom has moved 2.5 Å away from it."]}, "run_times": ["HSE06 single point, with a search for lower states, in our DFT code, 2 runs (64 to 65 atoms): 113 to 220 s each on 8 vCPUs (AMD EPYC, Intel Xeon).", "HSE06 relaxation, with a search for lower states, in our DFT code, 4 runs (64 to 65 atoms): 178 to 779 s each on 8 vCPUs (Intel Xeon).", "HSE06 band edges of the host in our DFT code, 2 runs (16 atoms): 18 to 26 s each on 16 vCPUs (AMD EPYC).", "HSE06 relaxation of the host's own cell in our DFT code (16 atoms): 64 s on 8 vCPUs (Intel Xeon).", "DD-RSH-CAM single point, with a search for lower states, in our DFT code, 2 runs (64 to 65 atoms): 113 to 381 s each on 8 vCPUs (AMD EPYC, Intel Xeon).", "DD-RSH-CAM relaxation, with a search for lower states, in our DFT code, 4 runs (64 to 65 atoms): 207 to 748 s each on 8 vCPUs (AMD EPYC, Intel Xeon).", "DD-RSH-CAM band edges of the host in our DFT code, 2 runs (16 atoms): 22 to 32 s each on 16 vCPUs (AMD EPYC).", "DD-RSH-CAM relaxation of the host's own cell in our DFT code (16 atoms): 215 s on 8 vCPUs (Intel Xeon).", "HSE06 single point of a reference in our DFT code (1 atoms): 14 s on 8 vCPUs (AMD EPYC).", "r²SCAN+rVV10 single point, with a search for lower states, in our DFT code, 3 runs (64 to 65 atoms): 56 to 129 s each on 8 vCPUs (AMD EPYC, Intel Xeon).", "r²SCAN+rVV10 single point of a reference in our DFT code (1 atoms): 5 s on 8 vCPUs (Intel Xeon)."]}